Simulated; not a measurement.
{"formula": "GdTi0.75Cr0.25O3", "space_group": "Pnma", "property": "random alloy", "of": {"alloy": "GdTi1-xCrxO3", "x": 0.25}, "method": {"name": "r²SCAN+U (U = 1.4 eV on Ti and 1 eV on Cr) on a special quasirandom cell of 80 atoms, at 0 K and without the entropy of mixing; the gap is HSE06's without spin–orbit coupling, from that cell's highest filled level to its lowest empty one", "program": "The DFT code, and icet 4.0 for the arrangement", "known_error": "In our tests on 44 magnetic insulators of 3d metals, HSE06 missed the measured gap, mostly an edge of absorption, by 0.7 eV on average, and was usually too wide."}, "notes": ["The gap is that of one small arrangement, whose outermost levels may lie on a few atoms, so it can differ in a larger cell.", "In our tests two codes' mixing energies differed by up to 1.3 meV per atom, which here would be 0.03 eV in the interaction parameter.", "r²SCAN+U can choose the wrong magnetic order for an end member, or give one to a crystal that really has none.", "The cell holds only 4 Cr atoms, so it is a rough stand-in for a random alloy.", "The distances are means over each shared site's 6 nearest atoms.", "The formation energy is relative to ferromagnetic hcp Gd, Ti's fitted energy, Cr's fitted energy and O₂'s fitted energy."], "caution": "Some of these results are doubtful; see the notes after them.", "structure": {"cell": {"a": 5.71, "b": 7.643, "c": 5.364}, "sites": [["Gd", "4c", 0.071, 0.25, 0.4788], [{"Ti": 0.75, "Cr": 0.25}, "4a", 0, 0, 0], ["O", "4c", 0.4652, 0.25, 0.6113], ["O", "8d", 0.194, 0.5541, 0.6938]], "relaxed_in": "r²SCAN+U", "starting_structure": "one between the relaxed GdTiO3 and GdCrO3, both begun in the structure of GdTiO3, which is a calculated one from the Materials Project"}, "values": {"band_gap_eV": 2.11, "mixing_energy_meV_per_atom": 3.4, "interaction_parameter_eV_per_shared_site": 0.092, "formation_energy_eV_per_atom": -3.45, "net_spin_moment_μB_per_atom": 1.1, "mean_sizes_of_spin_moments_in_atomic_spheres_μB": {"Gd": 6.83, "Ti": 0.66, "Cr": 2.44}, "density_g_per_cm3": 7.21, "volume_Å3_per_atom": 11.71, "volume_above_vegards_law_percent": 0.1, "mean_nearest_neighbour_distances_Å": {"Ti–O": 2.05, "Cr–O": 2.01}}, "ground_state": {"method": "r²SCAN+U", "program": "dft", "energy_above_hull_meV_per_atom": 23}, "notes_on_the_results": {"notes": ["Among measured and predicted phases the hull is of Gd2Ti2O7 (Fd-3m), Gd2TiO5 (Pnma) and Cr, and lies 20 meV per atom below the end members in this structure, from which the mixing energy is taken.", "The cell's spins were started in the ferrimagnetic order that was found for GdTiO3, with its ions' orbitals filled as in the end members. Another cell, which was started in GdCrO3's order, gave a mixing energy of 8.3 meV per atom, at x = 0.25. No other start was tried, so a lower state may exist, and a real alloy's spins may be disordered. The mixing energy is taken from each end member's own lowest state, which for GdCrO3 is antiferromagnetic.", "Of its spins, 12 of the 12 on Ti and 4 of the 4 on Cr ended against the net moment, and none had turned over.", "The structure is the supercell's average, in GdTiO3's symmetry, and the atoms lie up to 0.06 Å from its sites. A learned potential took the relaxation's first steps, and DFT finished it.", "The lowest calculated mixture of competing phases rests on the fitted energy of Cr, with which that metal's compounds are usually off by 0.1 eV for each of its atoms, and seldom by over 0.3. Alloys and other metal-rich compounds of Cr are left out in r²SCAN+U, and one of them might lower the mixture."]}, "run_times": {"this_property": ["r²SCAN+U single point, 27 runs (20 atoms, spin-polarised): from 12 s (24 k-points, light settings) to 42 s (180 k-points) on 4 vCPUs, summing to 11 min.", "r²SCAN+U single point, 18 runs (spin-polarised): from 9 s to 32 s (both of those: 20 atoms, 36 k-points, light settings) on 16 vCPUs, summing to 5.0 min.", "r²SCAN+U search for the lowest filling of the orbitals, 2 runs (20 atoms, 18 k-points, spin-polarised, light settings): 18 s to 3.8 min each on 4 vCPUs.", "r²SCAN+U relaxation, 2 runs (20 atoms, spin-polarised): 14 s (36 k-points, 6 steps) and 60 s (90 k-points, 8 steps) on 16 vCPUs.", "r²SCAN+U single point with band energies, 3 runs (20 atoms, 180 k-points, spin-polarised): from 13 s (bands at 10 k-points) to 26 s (bands at 73 k-points) on 16 vCPUs (AMD EPYC), summing to 56 s.", "The learned potential PET-OMat, first guess at the structure, which DFT may not use (20 atoms): 10 s on 4 vCPUs (AMD EPYC).", "r²SCAN+U single point, 22 runs (20 atoms, spin-polarised): from 18 s to 29 s (both of those: 36 k-points, light settings) on 4 vCPUs (AMD EPYC), summing to 8.5 min.", "r²SCAN+U single point, 22 runs (spin-polarised): from 7 s (20 atoms, 36 k-points, light settings) to 7.3 min (80 atoms, 48 k-points) on 16 vCPUs (AMD EPYC), summing to 19 min.", "r²SCAN+U relaxation, 5 runs (spin-polarised): from 15 s (20 atoms, 36 k-points, 5 steps) to 9.9 min (80 atoms, 3×3×3 k-mesh, 7 steps) on 16 vCPUs (AMD EPYC), summing to 17 min.", "r²SCAN+U single point with band energies, 5 runs (spin-polarised): from 38 s (20 atoms, 200 k-points, bands at 15 k-points) to 7.7 min (80 atoms, 48 k-points, bands at 36 k-points) on 16 vCPUs (AMD EPYC), summing to 18 min.", "The learned potential PET-OMat, relaxations of the shaken end members, with the choice of their supercell, 2 runs (80 atoms): 35 s each on 4 vCPUs (AMD EPYC).", "icet and the learned potential PET-OMat, search for a special quasirandom structure, and its relaxation to start DFT from, 2 runs (80 atoms): 47 to 50 s each on 4 vCPUs (AMD EPYC).", "r²SCAN+U relaxation, unconverged (80 atoms, 3×3×3 k-mesh, spin-polarised, 6 steps): 1.8 h on 16 vCPUs (AMD EPYC).", "HSE06 single point with band energies (80 atoms, 8 k-points, bands at 1 k-point, spin-polarised): 4.5 min on 32 vCPUs (AMD EPYC).", "Together these used 49 vCPU-hours.", "Its runs, timed or not, include those on its pure end members."]}}